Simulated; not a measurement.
{"formula": "Ag3AsS3", "space_group": "R3c", "property": "refractive index and optical absorption", "method": {"name": "r²SCAN by independent particles, moved to HSE06's gap, without excitons, local fields, phonons or spin–orbit coupling", "program": "dft", "known_error": "In our tests on 54 crystals with direct gaps over 1.2 eV, it missed the refractive index measured below the gap by 3% on average, while Abbe numbers were about a quarter too high, and absorption near the edge was often only half the measured."}, "notes": ["Local fields, which are strong in a molecule or a molecular ion, would lower the index most along its bonds, and can halve the birefringence.", "The onsets share the error of HSE06's gap. In our tests on 80 compounds of Cu or Ag, HSE06 missed the measured gap by 0.35 eV on average, and was usually too narrow.", "Coordinates of k are in the reciprocal axes of the conventional cell.", "The remaining notes are on the crystal's structure and ground state.", "r²SCAN puts Cu's and Ag's filled d levels too high, so such a compound's gap is typically 0.6 to 1.1 eV too narrow, and can close."], "caution": "Some of these results are doubtful; see the notes after them.", "values": {"refractive_index_at_long_wavelengths": 2.69, "electronic_permittivity": 7.25, "refractive_index_at_589_nm": 2.96, "refractive_index_at_589_nm_by_polarisation": {"across c": 3.04, "along c": 2.78}, "birefringence_at_long_wavelengths": 0.186, "birefringence_at_589_nm": 0.255, "abbe_number": null, "onset_of_direct_absorption_at_1_per_μm_eV": 2.57, "onset_above_band_gap_eV": 0.67, "onset_of_direct_absorption_at_10_per_μm_eV": 3.02, "direct_absorption_at_589_nm_per_μm": 0, "efficiency_of_an_ideal_solar_cell_0.5_μm_thick_by_direct_absorption_percent": 7.4}, "measured": ["The measured optical gap is 2.01 eV, with the transitions taken as indirect, at an unstated temperature, from a Tauc plot, taken here to be of the form with space group R3c (Rudysh et al., Physics and Chemistry of Solid State, 2023).", "The measured refractive index is 2.518, for light of 4,620 nm polarised along c (quoted by Durvasula and Murarka, GACIAC HB-84-01, 1984).", "The measured refractive index is 2.732, for light of 4,620 nm polarised in the basal plane (quoted by Durvasula and Murarka, GACIAC HB-84-01, 1984).", "A measured optical gap includes the effect of vibrations, which usually narrow it, by as much as 1 eV in the widest gaps. The exciton's binding lowers it too, and only some calculations include that. It can lie above a calculated one where the gap is indirect or forbidden, or where it is read from a Tauc plot, which depends on the kind of transition that is assumed.", "An index that is measured with visible or near-infrared light lies above its long-wavelength limit, and the more so the nearer the light is to the gap.", "Measured: electronic permittivity 6.3 (proustite, along c, 295 K).", "Measured: refractive index 2.7.", "Measured: refractive index 3.088 (proustite, at 589 nm, in the basal plane).", "Measured: refractive index 2.711 (proustite, at 671 nm, along c, Li line).", "Measured: refractive index 2.89 (proustite, mean of principal indices).", "Measured: refractive index 3.08 (proustite, at 589 nm, in the basal plane).", "Measured: refractive index 2.7924 (proustite, at 589 nm, along c, natural mineral).", "Measured: refractive index 2.8028 (proustite, at 1152 nm, in the basal plane).", "Measured: size of the birefringence 0.22 (proustite, single crystal).", "Measured: size of the birefringence 0.2 (proustite, approximate, over most of transmission band, negative uniaxial)."], "structure": {"cell": {"a": 10.733, "c": 9.14}, "sites": [["Ag", "18b", 0.0373, 0.4128, 0], ["As", "6a", 0, 0, 0.1171], ["S", "18b", 0.2155, 0.0997, 0.9974]], "relaxed_in": "r²SCAN", "starting_structure": "a measured one from the Crystallography Open Database"}, "ground_state": {"method": "r²SCAN", "program": "dft", "energy_above_hull_meV_per_atom": 0, "magnetic_order": "none"}, "notes_on_the_results": {"notes": ["Every transition is moved up by 0.60 eV, which makes the least direct gap 2.47 eV, as in HSE06. The band gap in HSE06 is 1.90 eV, and without phonons nothing is absorbed between the two.", "The transition across r²SCAN's least direct gap, at a point near k = (0, 0, 0.55), is forbidden or nearly so: its Kane energy 2|p|²/m is under 0.01 eV. The first transition at that point whose mean Kane energy is 1 eV or more lies 0.78 eV higher.", "Some polarisation reaches 1 per μm at 2.56 eV, and at 2.93 eV all of them do, a spread of 0.38 eV. By axis, it is first reached at 2.56 eV across c and 2.93 eV along c.", "Up to 9 eV, the mean ε₂, smoothed, has peaks of 10 at 4.3 eV and 8.3 at 5.4 eV.", "The mean index rises by 0.3288 from 656 to 486 nm, for an Abbe number of 6.0, which doesn't count, since the crystal absorbs at or near those wavelengths.", "Sunlight (AM1.5G) offers 17.0 mA/cm² above the band gap of 1.90 eV, of which a film 500 nm thick on a mirror, with no reflection at its front, absorbs 5.1. With only the radiative loss of a perfect absorber with that gap, a film's efficiency would be 7.4%. That counts only direct absorption. With so indirect a gap a real film also absorbs with a phonon's help, as silicon does, and could be far more efficient."]}, "run_times": {"this_property": ["HSE06 single point with band energies (14 atoms, 54 k-points, bands at 4 k-points): 1.8 min on 16 vCPUs (AMD EPYC).", "r²SCAN single point with independent-particle optics, 2 runs (14 atoms, 4×4×4 k-mesh): 22 s (1 k-point for the optics, 24 empty bands) and 6.4 min (58 empty bands) on 4 vCPUs (AMD EPYC).", "Together these used 56 vCPU-minutes."]}}